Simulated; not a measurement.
{"formula": "Li5PuSe4", "space_group": "Immm", "property": "electric field gradients and quadrupole couplings", "method": {"name": "r²SCAN", "program": "dft", "known_error": "In our tests on 74 crystals, none a known magnet or with a U, 83 quadrupole couplings lay typically 10% from the measured ones, but small ones can be far off, and in four salts with nearly degenerate d orbitals Fe's Mössbauer splittings were mostly 1.6 to 3 times too large."}, "notes": ["The gradients are for atoms at rest. Vzz is the tensor's principal value of largest size. A coupling is the size of eQVzz/h, for the isotope's tabulated quadrupole moment Q (Stone, IAEA, INDC(NDS)-0833, 2021). A site's number counts its element's sites in the structure's order.", "Spin–orbit coupling is left out, which can move the gradients at and beside Pu. In our tests it moved some heavy elements' by next to nothing, and Bi's in Bi₂Se₃ by over half.", "The gradients are those of the magnetic state, whose order, uneven filling of the orbitals or slight distortion can give a site a gradient or an asymmetry that the structure's symmetry forbids. Where it makes a site's atoms differ, the largest is given. An NQR line leaves out the hyperfine field of that order, which would split it.", "The remaining notes are on the crystal's structure and ground state.", "A partly filled 5f shell has several states in r²SCAN, and a calculation can end in one that is up to 0.1 eV per atom above the lowest, with another gap and another ranking of the magnetic orders.", "r²SCAN puts the filled 5f levels of plutonium too high and the empty ones too low, so the real gap may be much wider than r²SCAN's.", "With spin–orbit coupling a gap in r²SCAN is usually too narrow, so it needn't be nearer the real one than the gap without.", "r²SCAN can choose the wrong magnetic order, or give one to a crystal that really has none."], "caution": "Some of these results are doubtful; see the notes after them.", "structure": {"cell": {"a": 4.162, "b": 7.476, "c": 14.02}, "sites": [["Li", "2a", 0, 0, 0], ["Li", "8l", 0, 0.2078, 0.3201], ["Pu", "2d", 0.5, 0, 0.5], ["Se", "4h", 0, 0.2675, 0.5], ["Se", "4j", 0.5, 0, 0.2872]], "relaxed_in": "r²SCAN", "starting_structure": "a calculated one from the Alexandria database"}, "values": {"sites": {"Li1": {"Vzz_1e21_V_per_m2": 0.22, "asymmetry": 0.29, "Vzz_axis": "along c", "isotope": "7Li", "quadrupole_coupling_size_MHz": 0.209, "highest_NQR_line_MHz": 0.106}, "Li2": {"Vzz_1e21_V_per_m2": 0.029, "asymmetry": 0.44, "Vzz_axis": "along a", "isotope": "7Li", "quadrupole_coupling_size_MHz": 0.028, "highest_NQR_line_MHz": 0.015}, "Pu": {"Vzz_1e21_V_per_m2": null}, "Se1": {"Vzz_1e21_V_per_m2": 2.25, "asymmetry": 0.89}, "Se2": {"Vzz_1e21_V_per_m2": 2.98, "asymmetry": 0.2}}}, "ground_state": {"method": "r²SCAN", "program": "dft", "energy_above_hull_meV_per_atom": 39, "magnetic_order": "antiferromagnetic"}, "notes_on_the_results": {"notes": ["In 10²¹ V/m², Vzz comes out as −14.3 (asymmetry 0.31) at Pu. That isn't given as a value, since the f shell may be partly filled, and this calculation can't be relied on for which of its orbitals are filled.", "Where the asymmetry is near 1, Vzz's sign and axis say little.", "The remaining notes are on the crystal's structure and ground state.", "The ground state's moments on plutonium are the spins alone, without the orbital moments that spin–orbit coupling brings. The real moments on plutonium, and their order, may be quite different, or they may vanish."]}, "run_times": {"this_property": ["r²SCAN single point with electric field gradients (20 atoms, 96 k-points, spin-polarised): 55 s on 16 vCPUs (Intel Xeon)."]}}